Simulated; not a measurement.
{"step": "HfNBr3* → HfNBr2* + Br*", "face": "HfN(100)", "about": "Part of a network of reactions for the thermal atomic layer deposition of HfN on itself. The slab was cut from the crystal at rev-vdW-DF2's lattice (a = 4.529 Å), and is 6.9 Å thick, with its lowest 50% of atoms held and Hf and N outermost. In rev-vdW-DF2 it had the lowest surface energy of 6 endings with the film's own formula, of 6 low-index faces that aren't polar, each in its smallest cell. In rev-vdW-DF2's tests of this slab with Cl, CO and an adatom, a finer k-mesh than the energies' moved an energy of adsorption by up to 0.02 eV (1.1%), a wider cell (where the site was the same) by 0.01 eV (0.6%), and more held layers by 0.07 eV (3.0%), where the percentages are of those energies' mean size. Its low work function can bring the program's warning of density in the vacuum, but 7.5 Å more vacuum moved the energies of NH₃, NH₂ and Br by at most 0.001 eV (0.1% of their binding). Vibrations are taken on a rigid slab, so by the reduced mass the stretch of a bond to one of its N, other than H's, can be a quarter or more too low.", "method": "Plane-wave PAW DFT in our DFT code. rev-vdW-DF2 made the structures and vibrations, from starts that learned potentials proposed, and r²SCAN+rVV10, optB88-vdW and RPBE are single points on those structures. optB88-vdW is close kin to rev-vdW-DF2, so their agreement shows little, and RPBE has no dispersion, so it binds large fragments too weakly. A star marks what is adsorbed. Each fragment is alone in its cell on a clean face, where a film that grows is crowded and rough. Energies are electronic, with no zero-point energy unless they say so. The slab is Hf40N40, with its lowest 40 atoms held, in a cell of 1.03 nm² by 22.5 Å, with a dipole correction. Its k-mesh is 2×2 shifted for structures and 3×3 for energies, which are extrapolated from a Gaussian smearing of 0.2 eV. Each energy had a search for lower electronic states. rev-vdW-DF2's also tested for a magnet, and the other methods have spin only where it found one. Wavenumbers are with the slab held still, so by the reduced mass the stretch of a bond to one of its atoms is too low, by up to about half where that atom is much the lighter. Reactants and products are each at their lowest found, and apart, from runs that aren't among those timed here. Atoms count as bonded within 1.22 times the sum of their covalent radii plus 0.1 Å, and hollows of different stacking aren't told apart.", "search": "The learned potential PET-MAD began 18 scans and 40 guesses with the bonds half made, and refined the lowest, which it also tried at 24 other places. Another learned potential climbed from 32 copies of the lowest tops. DFT tried 1 of the lowest paths, and a lower one may exist. Moves between sites and conformers are taken to be faster than the step. One calculator jumped between all these structures, which is the likely cause of any warning on its trajectory's energy.", "known_errors": ["Against 15 barriers of small molecules on Ru, Rh, Ir and NiAl, derived from measurements (three are those of functionals that match molecular beams, one of them RPBE), the mean absolute error was 0.41 eV (46% of the mean size) in rev-vdW-DF2, 0.50 (55%) in r²SCAN+rVV10, 0.35 (39%) in optB88-vdW and 0.16 (18%) in RPBE. On average rev-vdW-DF2 put the 7 from the gas 0.56 eV (77%) too low, the 5 splittings on the surface 0.29 eV (31%) too low and the 3 recombinations 0.28 eV (22%) too high. In rev-vdW-DF2, 29 differences between them of over 0.2 eV (0.87 on average) were 58% off, and 86% had the right sign. So rev-vdW-DF2 missed our pass mark (0.2 eV and 25%, with differences under 50% off and 85% right in sign). RPBE met it. Trends between faces are barely tested. No measured case had a halogen, a precursor or a large ligand, or was on Mo or a silicide.", "In all 26 whole reactions that were checked against tabulated enthalpies (of metal halides, carbonyls and RuO₄), all four methods put the way from the gaseous precursor to the film too far uphill, by a mean 1.6 to 1.9 eV a molecule (47% to 57% of the mean size). Their spread doesn't show this error, and how it's shared among the steps is unknown.", "A random 162 steps were searched again on PET-MAD alone, about three times as hard and from another seed. In rev-vdW-DF2 its top was over 0.1 eV lower (about 14% of a typical barrier) in 24, and that much higher in 11. Only 10 of the lower ones were converged saddles that lead to the products, and those were at most 0.5 eV lower.", "As a test of the program alone, VASP made r²SCAN+rVV10 single points on the same structures for 1099 steps of smaller fragments without spin. Its barriers differed from our DFT code's by a mean 0.004 eV (0.6% of their mean size), and by at most 0.03."], "outcome": "The top is a saddle that was converged on DFT's forces, with a negative curvature along its mode. DFT relaxations from its two sides gave the structures before and after it. Those could stop at 0.05 eV/Å, so either may be a shelf and no true minimum.", "top_above_the_reactants_eV": {"rev-vdW-DF2": 0.46, "r²SCAN+rVV10": 0.53, "optB88-vdW": 0.45, "RPBE": 0.41, "range": "0.12 eV, 26% of their mean size (0.08 eV without RPBE)"}, "reaction_energy_eV": {"rev-vdW-DF2": 0.3, "r²SCAN+rVV10": 0.32, "optB88-vdW": 0.29, "RPBE": 0.08, "range": "0.24 eV, 97% of their mean size (0.03 eV without RPBE)", "signs": "agree"}, "rates": {"about": "By transition-state theory, at kT/h over the highest in free energy of the top and the two sides, with no tunnelling, diffusion or count of equivalent paths. Where two fragments meet, a constant is per site, and is to be multiplied by both coverages. The adsorbate's atoms vibrate harmonically on a rigid slab, with imaginary modes and those under 50 cm⁻¹ raised to that, which understates the entropy of what is loosely bound.", "°C": [200, 300, 400], "forward": {"rev-vdW-DF2_zero_point_change_to_the_top_eV": -0.01, "rev-vdW-DF2_prefactor_over_the_top_at_300_°C_per_s": "3.7e+12", "log10_rate_constant_per_s": {"rev-vdW-DF2": [7.7, 8.6, 9.2], "r²SCAN+rVV10": [7.0, 8.0, 8.7], "optB88-vdW": [7.8, 8.7, 9.3], "RPBE": [8.3, 9.0, 9.6], "range": [1.3, 1.0, 0.9], "range_without_RPBE": [0.8, 0.7, 0.6]}}, "backward": {"rev-vdW-DF2_zero_point_change_to_the_top_eV": 0.0, "rev-vdW-DF2_prefactor_over_the_top_at_300_°C_per_s": "9.5e+11", "log10_rate_constant_per_s": {"rev-vdW-DF2": [10.2, 10.5, 10.7], "r²SCAN+rVV10": [9.8, 10.2, 10.5], "optB88-vdW": [10.3, 10.6, 10.8], "RPBE": [8.4, 9.0, 9.5], "range": [1.9, 1.6, 1.3], "range_without_RPBE": [0.5, 0.4, 0.3]}}}, "in_rev-vdW-DF2": {"apart": {"HfNBr3*": "Hf to 4 Hf and 1 N; Br to 1 Hf (×3); N to 1 Hf", "HfNBr2*": "Hf to 4 Hf and 1 N; Br to 1 Hf (×2); N to 1 Hf", "Br*": "Br to 1 Hf"}, "along_the_path": {"before": {"eV_against_the_top_on_the_structures_mesh": -0.46, "parting_Hf1–Br2_Å": 2.88, "bonded": "Hf to 4 Hf and 1 N; Br to 1 Hf (×3); N to 1 Hf"}, "top": {"eV_against_the_top_on_the_structures_mesh": 0.0, "parting_Hf1–Br2_Å": 4.38, "bonded": "Hf to 4 Hf and 1 N; Br to 1 Hf (×3); N to 1 Hf"}, "after": {"eV_against_the_top_on_the_structures_mesh": -0.05, "parting_Hf1–Br2_Å": 5.18, "bonded": "Hf to 4 Hf and 1 N; Br to 1 Hf (×3); N to 1 Hf"}}, "at_the_top": {"bonds_to_the_slab_Å": {"Hf1–N(s)": [2.14], "Hf1–Hf(s)": [3.0, 3.25, 3.29, 3.45], "Br2–Hf(s)": [2.71], "Br3–Hf(s)": [2.84], "Br4–Hf(s)": [2.81], "N5–Hf(s)": [2.0]}, "own_bonds_Å": {"Hf1–Br3": 2.64, "Hf1–Br4": 2.64, "Hf1–N5": 1.86}, "bader_charge_e": -1.48, "bader_charges_e": {"Hf1": 1.86, "Br2": -0.68, "Br3": -0.66, "Br4": -0.65, "N5": -1.36}, "work_function_eV": {"clean": 2.87, "with_it": 4.1}, "d_band_centre_of_the_bonded_atoms_when_clean_eV": 1.44, "largest_move_of_a_slab_atom_Å": 0.32, "wavenumbers_cm-1": "13i 47 54 59 68 95 108 113 147 148 189 203 249 595 772", "structure_Å": "Hf1 0.00 0.00 2.24; Br2 -3.17 -3.01 2.53; Br3 2.05 -1.57 2.78; Br4 -2.44 0.86 2.74; N5 0.87 1.64 2.14; Hf(s) -2.15 0.84 -0.05; Hf(s) -1.14 -2.29 -0.08; Hf(s) 1.00 1.91 0.16; Hf(s) 2.01 -1.26 -0.04; N(s) -0.07 -0.20 0.11; Hf(s) -4.11 -3.22 0.00"}}, "run_times": ["a search for a fragment's poses with the learned potential PET-MAD (85 atoms): 507 s on 16 vCPUs (Intel Xeon).", "a search for a step's saddles with the learned potential PET-MAD (85 atoms): 583 s on 16 vCPUs (Intel Xeon).", "rev-vdW-DF2 search for a saddle and its ends in our DFT code, with the learned potential PET-MAD choosing the steps (85 atoms): 475 s on 16 vCPUs (Intel Xeon).", "rev-vdW-DF2 relaxation of a slab in our DFT code (80 atoms): 41 s on 16 vCPUs (AMD EPYC).", "rev-vdW-DF2 single point on a slab in our DFT code, with a search for lower electronic states, 3 runs (80 to 85 atoms): 29 to 662 s each on 16 vCPUs (AMD EPYC, Intel Xeon).", "r²SCAN+rVV10 single point on a slab in our DFT code, with a search for lower electronic states, 2 runs (80 to 85 atoms): 277 to 399 s each on 16 vCPUs (Intel Xeon).", "optB88-vdW single point on a slab in our DFT code, with a search for lower electronic states, 2 runs (80 to 85 atoms): 127 to 164 s each on 16 vCPUs (Intel Xeon).", "RPBE single point on a slab in our DFT code, with a search for lower electronic states, 2 runs (80 to 85 atoms): 51 to 104 s each on 16 vCPUs (AMD EPYC, Intel Xeon).", "searches for saddles and their ends with a learned potential, and not DFT (85 atoms): 19 s on one shared H100.", "rev-vdW-DF2 force constants of an adsorbate by finite differences in our DFT code (85 atoms): 455 s on 16 vCPUs (AMD EPYC)."]}